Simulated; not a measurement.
{"formula": "Ta14WRu", "space_group": "Cmmm", "property": "Bader charges", "method": {"name": "r²SCAN, with Bader's analysis of the density", "program": "our DFT code", "known_error": "In our tests on over 100 crystals, our DFT code's and VASP's mean charges of an element differed by 0.01 e in the median, and by about 0.3 e at most, in perchlorates, where our DFT code's match a calculation with all the electrons."}, "notes": ["Sites are numbered by element in the order of the structure's list, and are given only where an element's atoms differ by 0.05 e or more.", "A Bader charge is not an oxidation state: in a salt it's usually smaller, and in an alloy it also counts how the atoms share the space.", "Our own script averages the atoms' charges, and gives any maximum of the density on a bond between two like atoms of a non-metal or metalloid to those atoms.", "Electrons between the atoms, as in an electride, count as an atom's unless the density has a maximum there.", "The values leave out spin–orbit coupling."], "structure": {"cell": {"a": 6.528, "b": 9.284, "c": 9.263}, "sites": [["Ta", "2a", 0, 0, 0], ["Ta", "2b", 0.5, 0, 0], ["Ta", "4e", 0.25, 0.25, 0], ["Ta", "4f", 0.25, 0.25, 0.5], ["Ta", "8n", 0, 0.2511, 0.248], ["Ta", "8o", 0.2497, 0, 0.2602], ["W", "2c", 0.5, 0, 0.5], ["Ru", "2d", 0, 0, 0.5]], "relaxed_in": "r²SCAN", "starting_structure": "a calculated one from the Alexandria database"}, "values": {"mean_charges_e": {"Ta": 0.16, "W": -0.88, "Ru": -1.4}, "charges_of_unlike_sites_e": {"Ta1": 0.05, "Ta2": 0.05, "Ta3": -0.02, "Ta4": 0.49, "Ta5": 0.04, "Ta6": 0.27}, "mean_basin_volumes_Å3": {"Ta": 17.2, "W": 19.8, "Ru": 20.0}}, "ground_state": {"method": "r²SCAN", "program": "our DFT code", "energy_above_hull_meV_per_atom": 16, "magnetic_order": "none"}, "run_times": {"this_property": ["Our DFT code, r²SCAN single point with Bader charges (16 atoms, 800 k-points): 65 s on 16 vCPUs (Intel Xeon)."]}}